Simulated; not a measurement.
{"formula": "Sc5PS4", "space_group": "Immm", "property": "relaxed structure and formation energy", "method": {"name": "r²SCAN", "program": "dft", "known_error": "On compounds other than oxides and halides in our tests, it missed measured formation enthalpies by 0.06 eV per atom and volumes by 1.6% on average. Its competing phases and elements may have used any of our builds. Put on one zero, their energies agreed within 0.13 meV per atom in nine of ten, but about one magnetic run in fifty ended in another state."}, "notes": ["A learned potential took the relaxation's first steps, and DFT finished it. No distortion of lower symmetry was looked for, except any that an order of spins or orbitals brings, so the crystal may be unstable against one.", "The hull is built from a list of measured and predicted phases of these elements, in the same method. Most of those were relaxed by a learned potential and then loosely by DFT, which in a few left the potential's cell as it was.", "In our tests the cohesive energies of 22 transition metals missed by 0.4 eV per atom on average, and a compound carries its elements' errors in proportion.", "The states at the Fermi level are averaged over about 0.1 eV.", "A label such as Sc1 counts that element's sites, in the structure's order.", "The formation energy is relative to hcp Sc (ferromagnetic in r²SCAN, unlike the real metal; the moments lower that metal by about 40 meV per Sc atom), black P (measured enthalpies usually start from red P or else from white P, which lies higher) and orthorhombic S₈.", "Our list of phases has no other structure of this formula, so none was compared."], "values": {"formation_energy_eV_per_atom": -2.056, "energy_above_hull_meV_per_atom": 9, "cohesive_energy_eV_per_atom": 5.59, "band_gap_eV": 0.0, "states_at_fermi_level_per_eV_per_atom": 0.47, "unenhanced_sommerfeld_coefficient_mJ_per_K2_per_mol_of_atoms": 1.1, "density_g_per_cm3": 3.56, "volume_Å3_per_atom": 17.9, "magnetic_order": "none", "dimensions_of_bonding": 3, "is_polar": false, "nearest_neighbours_Å": {"Sc–P": 2.59, "Sc–S": 2.61}, "neighbours": {"Sc1": "2 P at 2.61 Å, 4 S at 2.63 Å and 12 Sc (8 at 3.68, 2 at 3.70 and 2 at 3.72 Å) [ScP₂S₄ octahedron]", "Sc2": "6 S at 2.61 Å and 12 Sc at 3.68 to 3.74 Å [ScS₆ octahedron]", "Sc3": "2 P at 2.59 Å, 4 S (2 at 2.61 and 2 at 2.65 Å) and 12 Sc at 3.61 to 3.74 Å [ScP₂S₄ octahedron]", "P": "6 Sc (4 at 2.59 and 2 at 2.61 Å)", "S1": "6 Sc (4 at 2.61 and 2 at 2.63 Å)", "S2": "6 Sc (4 at 2.61 and 2 at 2.65 Å)"}, "lowest_mixture_of_other_formulas": [{"formula": "Sc3PS2", "space_group": "Immm", "share_of_atoms": 0.6, "formation_energy_eV_per_atom": -2.025, "structure_is_from": "Alexandria"}, {"formula": "ScS", "space_group": "P6_3/mmc", "share_of_atoms": 0.4, "formation_energy_eV_per_atom": -2.123, "structure_is_by_analogy": true}], "energy_above_that_mixture_meV_per_atom": 9}, "structure": {"cell": {"a": 3.702, "b": 5.224, "c": 18.516}, "sites": [["Sc", "2a", 0, 0, 0], ["Sc", "4i", 0, 0, 0.2007], ["Sc", "4i", 0, 0, 0.4025], ["P", "2d", 0.5, 0, 0.5], ["S", "4j", 0.5, 0, 0.1011], ["S", "4j", 0.5, 0, 0.2999]], "relaxed_in": "r²SCAN", "before_relaxation": {"source": "a calculated one from the Alexandria database", "space_group": "Immm", "cell": {"a": 3.706, "b": 5.223, "c": 18.57}, "sites": [["Sc", "2a", 0, 0, 0], ["Sc", "4i", 0, 0, 0.2003], ["Sc", "4i", 0, 0, 0.4024], ["P", "2d", 0.5, 0, 0.5], ["S", "4j", 0.5, 0, 0.1009], ["S", "4j", 0.5, 0, 0.2999]]}}, "notes_on_the_results": {"notes": ["Through their 2 P and 4 S, Sc1 and Sc3 each share edges with 12 Sc, and corners with 6 Sc (Sc–P/S–Sc 177 to 180°). Through its 6 S, Sc2 shares edges with 12 Sc, and corners with 6 Sc (Sc–S–Sc 179 to 180°).", "The relaxed crystal is itself among the listed phases, one from Alexandria.", "No lower state came from starting with parallel or opposed spins."]}, "run_times": {"relaxation_and_ground_state": ["The learned potential PET-MAD, first guess at the structure, which DFT may not use (10 atoms): 15 s on 4 vCPUs (Intel Xeon).", "r²SCAN single point, 12 runs: from 5 s (10 atoms, 200 k-points, light settings) to 37 s (10 atoms, 240 k-points, spin-polarised, light settings) on 4 vCPUs, summing to 3.1 min.", "r²SCAN single point, 2 runs (20 atoms, 100 k-points, spin-polarised, light settings): 10 to 13 s each on 16 vCPUs (AMD EPYC).", "r²SCAN relaxation (10 atoms, 240 k-points, 5 steps): 5 s on 16 vCPUs (AMD EPYC).", "r²SCAN relaxation (10 atoms, 480 k-points, 4 steps): 30 s on 4 vCPUs (Intel Xeon 6975P-C).", "r²SCAN single point with band energies (10 atoms, 288 k-points, bands at 216 k-points): 35 s on 4 vCPUs (Intel Xeon Platinum 8259CL).", "Together these used 25 vCPU-minutes."]}}